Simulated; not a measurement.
{"formula": "VWO4", "space_group": "Pna2_1", "property": "spontaneous polarisation and its reversal", "method": {"name": "r²SCAN+U (U = 1 eV on V and 3 eV on W), with a search for a non-polar structure from which the Berry phase could be followed, at 0 K", "program": "The DFT code, with our own scripts for that search", "known_error": "The error of these figures isn't known, since our tests against measurement counted no such run."}, "notes": ["References were sought only in the crystal's primitive cell. An antipolar order that needs a larger cell wasn't tried, and could lie far lower, even below the crystal.", "The values leave out spin–orbit coupling.", "The remaining notes are on the crystal's structure and ground state.", "The gap in r²SCAN+U may be too narrow, but a U on Mo or W can also open a gap in a crystal that is really a metal.", "The magnetic orders were compared without spin–orbit coupling, which is strong on W, and can change which is lowest.", "r²SCAN+U can choose the wrong magnetic order, or give one to a crystal that really has none."], "caution": "Some of these results are doubtful; see the notes after them.", "values": {"spontaneous_polarisation_μC_per_cm2": null, "switching_barrier_upper_bound_meV_per_atom": null, "polar_well_depth_upper_bound_meV_per_atom": null, "ideal_switching_field_upper_bound_MV_per_cm": null}, "structure": {"cell": {"a": 4.9, "b": 11.558, "c": 4.509}, "sites": [["V", "4a", 0.2492, 0.1865, 0], ["W", "4a", 0.2469, 0.9278, 0.0039], ["O", "4a", 0.072, 0.0585, 0.7689], ["O", "4a", 0.077, 0.3131, 0.759], ["O", "4a", 0.0796, 0.5571, 0.7312], ["O", "4a", 0.0883, 0.8173, 0.7508]], "relaxed_in": "r²SCAN+U (U = 1 eV on V and 3 eV on W)", "starting_structure": "a calculated one from the Materials Project"}, "ground_state": {"method": "r²SCAN+U", "program": "dft", "energy_above_hull_meV_per_atom": 48, "magnetic_order": "ferromagnetic"}, "notes_on_the_results": {"notes": ["No polarisation or barrier is given. The reference is a non-polar structure halfway to the reversed crystal, but it came out with no gap, or one under 0.15 eV, which in a magnet may be a failing of the calculation. Each atom is taken straight to a nearby place of its kind in the reversed copy, so routes on which a group turns far, and most on which layers slide, aren't tried.", "Relaxed with its symmetry held, the reference has space group Pbcn, and came out 2.4 meV per atom above the crystal.", "With its own axes and origin, it has a = 4.505 Å, b = 11.538 Å and c = 4.902 Å, with V at 4c (0, 0.0633, 0.25), W at 4c (0, 0.322, 0.25), O at 8d (0.2318, 0.1918, 0.0751) and O at 8d (0.247, 0.0658, 0.5804).", "This reference did relax, but we give no depth for the polar well where a calculation on its route failed or is in doubt.", "With a U this crystal's electrons have several states, which weren't searched again in the reference. That could therefore lie lower, so its energy, the well's depth and the field aren't given as values. Where a reference slides back into the crystal, it is relaxed again from a symmetric filling of the orbitals, which can leave it tens of meV per atom too high.", "The remaining notes are on the crystal's structure and ground state.", "The crystal's structure is within 0.1 Å of space group Pbcn.", "The crystal's relaxation began in space group P1 with 24 atoms in the primitive cell, and ended within 0.03 Å of the higher symmetry of space group Pna2_1.", "The crystal lies 48 meV per atom above another structure of this formula, one built by analogy with a form of CrWO₄, in space group Cmmm."]}, "run_times": {"this_property": ["r²SCAN+U relaxation, 5 runs (24 atoms, spin-polarised): from 26 s (80 k-points, 5 steps) to 78 s (80 k-points, 10 steps) on 16 vCPUs (AMD EPYC), summing to 3.6 min.", "r²SCAN+U single point (24 atoms, 336 k-points, spin-polarised): 35 s on 16 vCPUs (AMD EPYC).", "Together these used 66 vCPU-minutes."]}}